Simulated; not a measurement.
{"formula": "Zn3MnO4", "space_group": "I-42m", "property": "magnetic ordering temperature, exchange couplings and magnons", "method": {"name": "r²SCAN+U (U = 1.7 eV on Mn) fit to collinear orders' energies, with a classical Monte Carlo", "program": "The DFT code and UppASD 6.0.2", "known_error": "On oxides and fluorides with a U it was mostly too low, and came within a quarter of the measured ordering temperature for 7 of 9 in our first test but only 1 of 11 in a second, where it gave 0.1 to 2 times the measured one, and it was far too high for a ferromagnetic iodide."}, "notes": ["The couplings are from the energies of collinear orders, with the relaxed crystal held. 18 runs were made, in cells of up to 32 atoms. The k-meshes have 48 to 125 points.", "The Curie–Weiss temperature is much rougher than an ordering temperature, and can have the wrong sign where couplings compete.", "A coupling's neighbours are the number of such pairs that an atom of its first site has, on average.", "With the same couplings, quantum spins S would have mean-field and Curie–Weiss temperatures (S + 1)/S times as large as these classical ones.", "With a U the couplings and magnons may still be too strong. Classical spins order too low, which can hide that in the temperature.", "The remaining notes are on the crystal's structure and ground state.", "In our tests on oxides of divalent Mn or Ni, the gap in r²SCAN with a U was mostly too narrow, by up to 1.8 eV.", "r²SCAN+U can choose the wrong magnetic order, or give one to a crystal that really has none."], "caution": "Some of these results are doubtful; see the notes after them.", "values": {"neel_temperature_K": 3.4, "mean_field_temperature_K": 9.0, "curie_weiss_temperature_K": -0.48, "model_keeps_the_order": true, "magnon_bandwidth_meV": 1.4, "fastest_magnon_speed_km_per_s": 0.38, "mean_spins_with_what_they_induce_μB": {"Mn": 5.0}, "chief_couplings": [{"pair": "Mn–Mn", "distance_Å": 4.61, "neighbours": 4, "spins": "opposed", "J_meV": -0.63}, {"pair": "Mn–Mn", "distance_Å": 5.63, "neighbours": 8, "spins": "half opposed", "J_meV": 0.31}, {"pair": "Mn–Mn", "distance_Å": 6.52, "neighbours": 4, "spins": "parallel", "J_meV": -0.05}, {"pair": "Mn–Mn", "distance_Å": 8.61, "neighbours": 16, "spins": "half opposed", "J_meV": 0.01}]}, "structure": {"cell": {"a": 4.607, "c": 9.19}, "sites": [["Zn", "2a", 0, 0, 0], ["Zn", "4d", 0, 0.5, 0.25], ["Mn", "2b", 0, 0, 0.5], ["O", "8i", 0.2423, 0.2423, 0.1284]], "relaxed_in": "r²SCAN+U (U = 1.7 eV on Mn)", "starting_structure": "a calculated one from the Alexandria database"}, "ground_state": {"method": "r²SCAN+U", "program": "dft", "energy_above_hull_meV_per_atom": 22, "magnetic_order": "antiferromagnetic"}, "notes_on_the_results": {"notes": ["They are fitted to E = −Σ J e·e over pairs of unit vectors, so a positive J favours parallel spins. There are 6 couplings, out to 9.2 Å, which take in those of longer bonds. Of the couplings, 2 are too small to tell from none, and taken as none. The fit misses the energies by 0.03 meV per spin, where those energies span 3.9 meV per spin.", "All of one atom's couplings add up to: Mn +2.32 meV. In such a sum each counts as positive where it favours this order. In the model, parallel spins lie 1.2 meV per spin above this order, with the structure held.", "In the model this order is stable against every small turn, so no spiral, canting or other order lies lower.", "In one direction its order has next to no stiffness, since its layers or chains are hardly coupled or since couplings cancel, and a lone layer or chain of such spins never quite orders. So the Monte Carlo's figure is only an estimate: the temperature at which the order spreads across the finite sample that was simulated, or across one of its layers. Whether and where the real crystal orders would depend on its anisotropy and on quantum fluctuations, which are left out. Couplings that oppose this order cancel 40% of those that favour it. The Monte Carlo's figure is sensitive to errors in that share.", "The magnons are from linear spin-wave theory without anisotropy. The long waves' speed in the slowest direction couldn't be settled.", "The remaining notes are on the crystal's structure and ground state.", "Another structure of this formula, one from Alexandria in space group Pmn2_1, lies 10 meV per atom below the crystal."]}, "run_times": {"this_property": ["r²SCAN+U single point, 4 runs (16 atoms, spin-polarised): from 20 s (100 k-points) to 31 s (5×5×5 k-mesh) on 4 vCPUs (AMD EPYC), summing to 1.7 min.", "r²SCAN+U single point, 14 runs (spin-polarised): from 12 s (32 atoms, 50 k-points) to 27 s (32 atoms, 75 k-points) on 16 vCPUs (AMD EPYC), summing to 4.4 min.", "UppASD, classical Heisenberg Monte Carlo temperature scan with the model's ground state and spin waves (2 spins and 32 couplings per cell, supercells of some thousands of spins): 39 s on 16 vCPUs (AMD EPYC).", "Together these used 88 vCPU-minutes."]}}